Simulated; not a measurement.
{"formula": "FeP4", "space_group": "P2_1/c", "property": "relaxed structure and ground state", "method": {"name": "r²SCAN", "program": "ABINIT 10.8.3", "in_general": "The crystal is relaxed with density functional theory in ABINIT, a plane-wave PAW code, using r²SCAN, a meta-GGA functional, with spin. DFT starts from a learned potential's guess (PET-MAD or PET-OMat) where that lies near the starting structure, and from the starting structure too where the guess goes far. A few collinear magnetic orders are tried wherever a moment survives, and the relaxation keeps the starting symmetry unless such an order lowers it. All this is at 0 K, for perfectly ordered crystals, without zero-point energy, spin–orbit coupling, a Hubbard U or long-range dispersion forces. ABINIT's PAW files are the JTH set, which was made with PBE.", "caveats": ["r²SCAN puts the magnetic metals Cr, Fe and Co too low in energy beside many of their compounds, so one that has been made can seem unstable, most of all where that element is among its competing phases. In our tests, the formation energies of CoSb, Co₂P, Zr₂Co, HfCo₂, FeGe, FeSi and Cr₃Si lay about 0.1 to 0.2 eV per atom above measured ones, but those of Pt's alloys with Cr or Fe (CrPt₃, FePt, FePt₃ and Fe₃Pt) lay about as far below."]}, "notes": ["r²SCAN puts the magnetic metals Cr, Fe and Co too low in energy beside many of their compounds, so one that has been made can seem unstable, most of all where that element is among its competing phases. In our tests, the formation energies of CoSb, Co₂P, Zr₂Co, HfCo₂, FeGe, FeSi and Cr₃Si lay about 0.1 to 0.2 eV per atom above measured ones, but those of Pt's alloys with Cr or Fe (CrPt₃, FePt, FePt₃ and Fe₃Pt) lay about as far below."], "values": {"volume_Å3_per_atom": 14.4, "density_g_per_cm3": 4.15, "formation_energy_eV_per_atom": -0.344, "band_gap_eV": 1.24, "least_direct_gap_eV": 1.27, "magnetic_order": "none"}, "structure": {"cell": {"a": 4.617, "b": 13.648, "c": 6.998, "beta": 101.54}, "sites": [["Fe", "2a", 0, 0, 0], ["Fe", "4e", 0.1425, 0.1695, 0.3813], ["P", "4e", 0.0726, 0.7249, 0.8642], ["P", "4e", 0.1962, 0.5535, 0.2505], ["P", "4e", 0.2635, 0.613, 0.6952], ["P", "4e", 0.3456, 0.1072, 0.1464], ["P", "4e", 0.3687, 0.056, 0.5708], ["P", "4e", 0.4927, 0.2194, 0.9687]], "relaxed_in": "r²SCAN", "starting_structure": "a calculated one from the Materials Project", "before_relaxation": {"space_group": "P2_1/c", "cell": {"a": 4.608, "b": 13.618, "c": 6.985, "beta": 101.53}, "sites": [["Fe", "2a", 0, 0, 0], ["Fe", "4e", 0.1422, 0.1695, 0.3813], ["P", "4e", 0.0733, 0.7249, 0.8643], ["P", "4e", 0.1967, 0.5535, 0.2505], ["P", "4e", 0.264, 0.613, 0.6954], ["P", "4e", 0.3458, 0.1073, 0.1465], ["P", "4e", 0.3687, 0.0559, 0.5707], ["P", "4e", 0.4926, 0.2193, 0.9687]]}}, "notes_on_the_results": {"notes": ["Relaxed FeP₄: space group P2_1/c, 30 atoms in the primitive cell, 14.40 Å³ per atom, 4.15 g/cm³", "Neighbours: Fe1 and Fe2 have 6 P at 2.17 to 2.33 Å [FeP₆ octahedron, angles 78 to 102°]. P1, P2 and P4 have 2 P at 2.17 to 2.24 Å and 2 Fe at 2.22 to 2.33 Å. P3, P5 and P6 have 3 P at 2.17 to 2.29 Å and 1 Fe at 2.17 to 2.25 Å. The shortest Fe–Fe distance is 3.49 Å.", "Formation energy: −0.344 eV per atom, from ferromagnetic bcc Fe (space group Im-3m) and black P (space group Cmce; measured enthalpies usually start from red P or else from white P, which lies higher).", "Magnetism: no moments survive from a start with parallel spins.", "Band gap (r²SCAN): 1.24 eV, indirect, from a point near k = (0.18, 0, −0.43) to a point near k = (0.22, 0, −0.28). At their nearest, the two edges' k-points lie 0.16 Å⁻¹ apart. The least direct gap is 1.27 eV, at a point near k = (0.22, 0, −0.32). Here k is in the reciprocal axes of the conventional cell."]}, "run_times": {"this_calculation": ["The learned potential PET-OMat, first guess at the structure, which DFT may not use (30 atoms): 12 s on 4 vCPUs (AMD EPYC).", "ABINIT, r²SCAN single point, 2 runs (30 atoms): 25 min (56 k-points) and 3.4 h (12 k-points, spin-polarised, light settings) on 16 vCPUs (AMD EPYC).", "The learned potential PET-OMat, finite-difference Hessian to precondition DFT's relaxation (30 atoms): 15 s on 4 vCPUs (Intel Xeon).", "ABINIT, r²SCAN relaxation (30 atoms, 12 k-points, 3 steps): 22 min on 16 vCPUs (AMD EPYC).", "ABINIT, r²SCAN single point with band energies (30 atoms, 20 k-points, bands at 98 k-points): 46 min on 16 vCPUs (AMD EPYC).", "Together these used 79 vCPU-hours."]}}